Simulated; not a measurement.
{"formula": "V2O5", "space_group": "Pmmn", "property": "core-level binding energy in X-ray photoemission", "of": {"line": "O 1s"}, "method": {"name": "HSE06 without the valence electrons' spin–orbit coupling, with a core electron taken out of one atom in a supercell of 84 atoms, and the valence electrons relaxed (ΔSCF)", "program": "dft", "known_error": "In our tests without moments, this calculation in HSE06 missed 25 measured lines of B to Ti by 0.45 eV on average, mostly on the low side."}, "notes": ["The hole leaves the supercell charged. The DFT code adds 0.39 eV for its periodic images, with the electrons' permittivity of 3.9 to 6.2 that it gives in r²SCAN.", "Counted from the valence band's top, an energy tells as much of that top as of the atom's charge, and a spectrum that is counted from the Fermi level would lie higher.", "The sites of O are numbered as the structure lists them, and a value without a site is the mean over its atoms.", "The energies are the calculation's own, with no measured line to set their scale. In the supercell, the DFT code's search for a lower state of the electrons was off. Satellites, vibrations and surfaces are left out.", "The remaining notes are on the crystal's structure and ground state.", "A real form can lie above another if it is made at high pressure or temperature. DFT can also misrank two forms, as r²SCAN puts rutile above anatase, and hcp Co above bcc.", "In our tests on thirteen oxides of pentavalent V, the gap in r²SCAN was from 13% narrower than the measured one to 30% wider, and more often wider."], "caution": "The crystal's structure or ground state is in some doubt; see the notes after the results.", "values": {"binding_energy_from_the_valence_band_top_eV": 526.58, "binding_energy_from_the_valence_band_top_by_site_eV": {"O1": 526.39, "O2": 526.78, "O3": 526.47}, "counted_from": "the valence band's top"}, "structure": {"origin_choice": 2, "cell": {"a": 3.535, "b": 11.564, "c": 4.222}, "sites": [["V", "4e", 0.25, 0.1018, 0.1118], ["O", "2a", 0.25, 0.25, 1.0064], ["O", "4e", 0.25, 0.1032, 0.4852], ["O", "4e", 0.25, 0.5687, 0.9962]], "relaxed_in": "r²SCAN+rVV10", "starting_structure": "a measured one from the Crystallography Open Database"}, "ground_state": {"method": "r²SCAN+rVV10", "program": "dft", "energy_above_hull_meV_per_atom": 13, "magnetic_order": "none"}, "notes_on_the_results": {"notes": ["The same calculation in plain r²SCAN gives a mean of 527.92 eV. Part of that difference is the core's own, and alike in all of the element's crystals.", "The remaining notes are on the crystal's structure and ground state.", "The crystal lies 13 meV per atom above another structure of this formula, one from our own calculations in space group P4/n."]}, "run_times": {"this_property": ["HSE06 single point (14 atoms, 24 k-points): 10 s on 16 vCPUs (AMD EPYC).", "r²SCAN DFPT permittivity and Born charges with their ground state (14 atoms, 112 k-points, further k-points of its own for the field's response): 10 s on 16 vCPUs (AMD EPYC).", "pydefect, image-charge correction: 2 s on 4 vCPUs (AMD EPYC).", "HSE06 ΔSCF core-level binding energy from a ground state and a spin-polarised core-hole run, 3 runs (84 atoms, 4 k-points): 27 to 31 min each on 32 vCPUs (AMD EPYC), summing to 88 min.", "r²SCAN+rVV10 single point (14 atoms, 24 k-points): 7 s on 4 vCPUs (AMD EPYC).", "r²SCAN single point (14 atoms, 24 k-points): 6 s on 4 vCPUs (AMD EPYC).", "r²SCAN ΔSCF core-level binding energy from a ground state and a spin-polarised core-hole run, 3 runs (84 atoms, 4 k-points): 53 to 76 s each on 16 vCPUs (AMD EPYC), summing to 3.1 min.", "Together these used 48 vCPU-hours."]}}